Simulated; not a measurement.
{"formula": "NbSe2Cl2", "space_group": "P-1", "property": "refractive index and optical absorption", "method": {"name": "r²SCAN+rVV10 by independent particles, moved to HSE06's gap, without excitons, local fields, phonons or spin–orbit coupling", "program": "dft", "known_error": "In our tests on 54 crystals with direct gaps over 1.2 eV, it missed the refractive index measured below the gap by 3% on average, while Abbe numbers were about a quarter too high, and absorption near the edge was often only half the measured."}, "notes": ["Local fields would lower the index and the absorption most for light polarised perpendicular to its layers. In our tests on four layered semiconductors, that index less the one within the layers was 0.2 to 0.6 too high, so a large birefringence may be half the real one, and a small one many times too small or of the wrong sign.", "The onsets share the error of HSE06's gap. We have no test on such crystals, and in our tests on other compounds of early transition metals HSE06 was usually wider than the measured gap, mostly an edge of absorption, by 0.4 to 1.0 eV.", "Coordinates of k are in the reciprocal axes of the conventional cell.", "The remaining notes are on the crystal's structure and ground state.", "The gap in r²SCAN+rVV10 is typically 20 to 30% too narrow, by our tests."], "caution": "Some of these results are doubtful; see the notes after them.", "values": {"refractive_index_at_long_wavelengths": 2.56, "electronic_permittivity": 6.54, "refractive_index_at_589_nm": 2.79, "refractive_index_at_589_nm_by_polarisation": {"at 20° from c": 2.62, "at 10° from a": 2.79, "at 28° from b": 2.96}, "birefringence_at_long_wavelengths": 0.198, "birefringence_at_589_nm": 0.34, "abbe_number": null, "onset_of_direct_absorption_at_1_per_μm_eV": 1.96, "onset_above_band_gap_eV": 0.09, "onset_of_direct_absorption_at_10_per_μm_eV": 3.32, "direct_absorption_at_589_nm_per_μm": 2.0, "efficiency_of_an_ideal_solar_cell_0.5_μm_thick_by_direct_absorption_percent": 19.8}, "structure": {"cell": {"a": 6.346, "b": 6.54, "c": 7.294, "alpha": 66.94, "beta": 68.6, "gamma": 60.99}, "sites": [["Nb", "2i", 0.128, 0.2427, -0.0001], ["Se", "2i", 0.0837, 0.6048, 0.6672], ["Se", "2i", 0.2684, 0.4539, 0.1455], ["Cl", "2i", 0.1594, 0.9871, 0.7836], ["Cl", "2i", 0.4229, 0.8534, 0.2175]], "relaxed_in": "r²SCAN+rVV10", "starting_structure": "a measured one from the Crystallography Open Database"}, "ground_state": {"method": "r²SCAN+rVV10", "program": "dft", "energy_above_hull_meV_per_atom": 0, "magnetic_order": "none"}, "notes_on_the_results": {"notes": ["Every transition is moved up by 0.70 eV, which makes the least direct gap 1.93 eV, as in HSE06. The band gap in HSE06 is 1.87 eV, and without phonons nothing is absorbed between the two.", "The transition across r²SCAN+rVV10's least direct gap, at a point near k = (0.12, 0.59, 0.43), is weak: its Kane energy 2|p|²/m is 0.07 eV, as a mean over polarisations. The first transition at that point whose mean Kane energy is 1 eV or more lies 3.03 eV higher.", "Some polarisation reaches 1 per μm at 1.93 eV, and at 2.18 eV all of them do, a spread of 0.25 eV. The first polarisation lies at 15° from a and the last at 50° from b, 76° apart.", "Up to 9 eV, the mean ε₂, smoothed, has peaks of 0.51 at 2.2 eV, 8.0 at 3.6 eV, 9.3 at 5.0 eV and 9.6 at 5.8 eV.", "Light of 589 nm lies above the direct gap, so the index there is the real part of a complex one, which we haven't tested and which can change fast with the wavelength. The mean index rises by 0.0765 from 656 to 486 nm, for an Abbe number of 23.4, which doesn't count, since the crystal absorbs at or near those wavelengths.", "Sunlight (AM1.5G) offers 17.6 mA/cm² above the band gap of 1.87 eV, of which a film 500 nm thick on a mirror, with no reflection at its front, absorbs 13.7 by direct transitions. With only the radiative loss of a perfect absorber with that gap, a film's efficiency would be 19.8%."]}, "run_times": {"this_property": ["HSE06 single point with band energies (10 atoms, 72 k-points, bands at 7 k-points): 28 s on 16 vCPUs (AMD EPYC).", "r²SCAN+rVV10 single point with independent-particle optics, 2 runs (10 atoms, 80 k-points): 25 s (1 k-point for the optics, 26 empty bands) and 4.9 min (55 empty bands) on 4 vCPUs (AMD EPYC).", "Together these used 29 vCPU-minutes."]}}